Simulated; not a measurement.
{"property": "migration barrier, by several methods", "host": "Si2N2O", "host_structure": "orthorhombic", "defect": "interstitial Ni", "charge": 1, "unpaired_electrons": 1, "definition": "The highest point of the lowest path that was found on which the guest can travel without end in at least one direction, counted from the defect's lowest form (a form is a relaxed local minimum), at a fixed charge and spin. As for diffusion in equilibrium, the path needn't pass through that form, though a guest that starts there has to get out of it first. The guest may take a host atom's site while that atom stays beside it (within 3.3 Å for the lowest form, unless the path has a lower one, and about 4.7 Å on the way, or 0.3 Å more in the larger cell). It leaves out the energy to form the defect, and any trapping at others. That path is r²SCAN's, for travel along [0 0 1]. A rough first look in r²SCAN tried the charges +2, +1 and 0. This one was taken as the lowest of those over part of the gap. It needn't be the stable one at a given Fermi level.", "in_every_method": "The structures are r²SCAN's, in fixed supercells on the host's r²SCAN lattice, and the other methods' values are at those. A method shares the doubts of those that it builds on. There is no zero-point, thermal or spin–orbit term, and the two functionals have no added dispersion term. The number of unpaired electrons is held. A charged cell has a uniform background, and no correction, which would nearly cancel in a barrier.", "check_against_measurements": "The only measured barriers of interstitials in oxides were of H, Li and He in TiO₂, SnO₂ and In₂O₃. The methods agreed far better with each other than with those. The search can miss a lower form or path, which no later method would mend, and a measured barrier can include trapping or be along a harder direction.", "methods": [{"method": "r²SCAN", "program": "dft", "how": "Plane-wave PAW DFT, on the host's r²SCAN lattice, with the supercell fixed and all atoms free. Forms were relaxed from many starts and joined by climbing-image elastic bands, in r²SCAN at 420 eV, in 80 sites with one mean-value k-point. The search then went on from its low forms and hops in 240 sites with the Γ point. In all it took 125 relaxations and 68 bands in r²SCAN. r²SCAN's barrier is from single points on the deciding structures, at 520 eV with one mean-value k-point. Those runs were made earlier, and aren't among the times below.", "known_error": "It missed 5 measured barriers in oxides by 0.42 eV on average (at worst 1.16 too low).", "barrier_eV": 0.18}, {"method": "HSE06", "program": "dft", "how": "r²SCAN's value, plus the change from r²SCAN to HSE06 in self-consistent single points, in 80 sites at 520 eV with one mean-value k-point.", "known_error": "It missed 5 measured barriers in oxides by 0.44 eV on average (at worst 1.17 too low).", "barrier_eV": 0.14}, {"method": "RPA+ on r²SCAN's orbitals", "program": "dft", "how": "r²SCAN's value, plus the change from r²SCAN to exact exchange with random-phase correlation and a local short-range correction, evaluated once on r²SCAN's orbitals. That is for the whole cell of 80 sites at 500 eV, without the cores' correlation, at the one k-point (½, ½, 0).", "known_error": "It missed 5 measured barriers in oxides by 0.47 eV on average (at worst 1.16 too low). Another k-point moved its change by up to 0.24 eV in a test with a small gap, and by 0.03 or less in four others.", "barrier_eV": 0.15, "each_run_with_its_scf": ["12.2 minutes on 32 vCPUs, with 20 GiB", "12.9 minutes on 32 vCPUs, with 20 GiB"]}, {"method": "RPA+ on HSE06's orbitals", "program": "dft", "how": "HSE06's value, plus the change from HSE06 to exact exchange with random-phase correlation and a local short-range correction, evaluated once on HSE06's orbitals. That is for the whole cell of 80 sites at 500 eV, without the cores' correlation, at the one k-point (½, ½, 0).", "known_error": "It missed 5 measured barriers in oxides by 0.47 eV on average (at worst 1.16 too low). Other k-points moved its change by up to 0.05 eV in five hops in Si and Ge.", "barrier_eV": 0.17, "each_run_with_its_scf": ["15.5 minutes on 32 vCPUs, with 30 GiB", "17.1 minutes on 32 vCPUs, with 30 GiB"]}, {"method": "CCSD(T) embedded in RPA+", "program": "dft", "how": "The value in RPA+ on HSE06's orbitals, plus the change when coupled cluster with singles, doubles and perturbative triples replaces it for 49 electrons on and around 1 Ni, 2 O and 2 N, in the same cell and at the same k-point. It keeps about 8 to 11 virtual natural orbitals for each occupied one, with an MP2 correction for more. The rest of the crystal stays in RPA+.", "known_error": "It missed 5 measured barriers in oxides by 0.46 eV on average (at worst 1.13 too low). A larger region or more virtual orbitals moved it by up to 0.03 eV in five simple closed-shell hops.", "doubts": ["Some of these results are doubtful; see the notes after them."], "barrier_eV": 0.19, "each_run_with_its_scf_and_rpa": ["39.3 minutes on 60 vCPUs, with 71 GiB", "28.1 minutes on 60 vCPUs, with 71 GiB"], "notes_on_the_results": {"doubts": ["The program warned of embedding_open_shell_cut, as given below."]}}], "warnings_in_those_runs": {"correlation_precision": "With these settings, the correlated method runs partly below double precision.", "embedding_open_shell_cut": "Energy differences, such as spin gaps, can be wrong by several tenths of an eV."}, "structures": {"about": "r²SCAN's places in the smaller cell, in Å, of the atoms near the change, at the minimum and then at the saddle, where like atoms are paired by nearness. The saddle needn't lie beside the minimum, so the arrows needn't show a single hop, and an atom's periodic image may be nearer to the guest than the place that is shown. A star marks CCSD(T)'s region.", "unit_cell_ang": [[8.884, 0.0, 0.0], [0.0, 5.501, 0.0], [0.0, 0.0, 4.856]], "supercell_ang": [[8.884, -5.501, 0.0], [8.884, 5.501, 0.0], [0.0, -5.501, 9.712]], "atoms": ["Ni* 0.00 0.00 0.00 → 0.19 -0.23 -0.39", "O* 0.52 -1.96 0.29 → 0.53 -2.05 0.32", "N* -1.36 1.60 -0.19 → -1.47 1.65 -0.22", "O* 0.50 1.18 -2.19 → 0.47 1.14 -2.05", "N* -1.91 -1.08 -0.21 → -1.83 -1.05 -0.25", "Si -2.41 0.41 0.58 → -2.38 0.41 0.56", "Si -1.08 1.50 -1.92 → -1.13 1.53 -1.91", "Si -1.08 -2.39 0.57 → -1.08 -2.40 0.57", "N 2.35 1.57 -0.20 → 2.39 1.58 -0.19", "N 3.01 -1.14 -0.21 → 2.99 -1.14 -0.21", "Si 2.08 1.48 -1.91 → 2.09 1.48 -1.89", "O 0.48 1.13 2.70 → 0.49 1.13 2.71", "N -2.05 0.26 2.25 → -2.02 0.25 2.22", "Si 2.11 -2.39 0.55 → 2.14 -2.41 0.56", "Si -2.35 -1.26 -1.90 → -2.34 -1.26 -1.91", "N -2.02 0.26 -2.65 → -2.02 0.27 -2.66"]}, "run_times": ["r²SCAN single point, in the DFT code, 2 runs (81 atoms): 10 s each on 16 vCPUs (AMD EPYC).", "HSE06 single point, in the DFT code, 2 runs (81 atoms): 73 to 94 s each on 16 vCPUs (AMD EPYC).", "RPA+ single point on r²SCAN's orbitals, in the DFT code, 2 runs (81 atoms): 735 to 777 s each on 32 vCPUs (AMD EPYC).", "RPA+ single point on HSE06's orbitals, in the DFT code, 2 runs (81 atoms): 933 to 1,029 s each on 32 vCPUs (AMD EPYC).", "CCSD(T) within RPA+ single point on HSE06's orbitals, in the DFT code, 2 runs (81 atoms): 1,684 to 2,357 s each on 60 vCPUs (AMD EPYC, Intel Xeon)."]}